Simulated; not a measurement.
{"title": "HI turning OH into H₂O, on hydroxylated monoclinic ZrO₂(-111), with 4.5 bridging OH per nm²", "sort": "an anion's removal by an acid", "process": "chemical etching, by neutral molecules or atoms in a vacuum, with no ions, light or solvent", "equation": "*Zr + *OH + HI(g) → *Zr–I + H₂O(g)", "notation": "A star marks an atom that is bound to the rest of the solid, a dot a dangling bond, and (g) one molecule or atom in the gas.", "surface": "hydroxylated monoclinic ZrO₂(-111), with 4.5 bridging OH per nm².", "molecules": ["HI, hydrogen iodide"], "series": [{"series": "A molecule parts over two of the surface's atoms (the proton's relay: none; the surface: hydroxylated monoclinic ZrO₂(-111), with 4.5 bridging OH per nm²; the atoms to which its halves are drawn: Zr and OH)", "what_changes": "the etchant", "here": "HI"}, {"series": "A molecule parts over two of the surface's atoms (the etchant: HI; the proton's relay: none; the atoms to which its halves are drawn: a cation and OH)", "what_changes": "the surface and its site", "here": "hydroxylated monoclinic ZrO₂(-111), with 4.5 bridging OH per nm²; Zr and OH"}], "method": {"slab": "The slab was cut from the bulk crystal, with 3 trilayers, of which the lowest is held. Water was split on it, at places that were sought with the learned potential PET-MAD and ranked in r²SCAN+rVV10. Its back has the same ending, which is held too. For this record DFT relaxed all but the 45 held atoms of the slab's 126 (Zr₃₆H₁₂O₇₈), in a periodic cell of 11.97 by 12.18 Å at 114° (1.33 nm²) that is 27.5 Å high.", "dft": "Plane-wave PAW DFT, with a cutoff of 540 eV (around which the plane waves fade out), the Γ point alone, Gaussian smearing of 0.01 eV and a dipole correction. Each gas is one molecule in a box, at the same cutoff. Structures were converged on r²SCAN+rVV10's own forces, to 0.03 eV/Å unless a doubt says otherwise, by our optimiser, in which a learned potential only chooses the next point. Each energy is then a single point with a search for lower electronic states, magnetic ones included. The values in HSE06-D3(BJ), rev-vdW-DF2, RPBE and ωB97M-V are such single points on r²SCAN+rVV10's structures, and not those methods' own minima or saddles. RPBE has no dispersion term, so can put a state that dispersion binds, as it does a large adsorbed molecule, far too high.", "search": "Paths were searched with the potential PET-MAD (PET-MAD-S 1.6, learned from r²SCAN without spin), with D3(BJ) added. From 7 choices of reacting atoms it relaxed 128 poses with the bonds half made, tried to climb from 19 of them to saddles, and drove the bonds from 16 other starts, and found 10 paths, repeats included. The choices were of these sorts: over two bonded atoms; over two atoms that aren't bonded. One of the lowest paths was then tried in DFT. A lower path, or another reaction altogether, may exist. Any barrier between the gas and the path's start wasn't searched for in DFT. Beside those counts, a second search from 39 new starts, with another learned potential, offered DFT two further paths. The lowest product was also sought by a second search, from new starts.", "zero_point_terms": "They are harmonic, from the vibrations of 6 atoms at and around the reacting bonds, with all the others held."}, "known_errors": ["This sort of step hasn't been checked against measurements. Where 17 saddles from the same search were set against experiments, mostly for small molecules on silicon and metals, r²SCAN+rVV10's energy from the gas was off by 0.38 eV on average (70% of their mean size), and too low in 16.", "In a random 44 steps with a whole barrier, a harder search from another seed moved that by a mean 0.04 eV (3%), and lowered no highest saddle by over 0.05 eV, but in two it found only a barrier 0.3 or 0.5 eV (5 or 48%) higher. Of eight with a partial or stray path, it lowered one by 1.05 eV (75% of those barriers' mean). Of 11 with no barrier, it gave a saddle in one. ", "Energies are electronic ones, extrapolated to no smearing, with no zero-point, thermal or entropy terms and no spin–orbit coupling. They hold for this slab and coverage, and the slab's size wasn't varied for this case."], "reacting_bonds": {"mechanism_searched": "The molecule's I goes to Zr. Its H goes to OH, which leaves as H₂O.", "site_and_mechanism": "over two bonded atoms", "bonds_to_form": ["Zr103–I127", "O119–H128"], "bonds_to_break": ["I127–H128"], "bonds_free_to_break_or_stay": ["O119–Zr97", "O119–Zr103"]}, "outcome": "No barrier was found along this path. DFT followed it downhill to the reacted state. It starts 0.22 eV below the reactants apart, with the gas's nearest atom 2.4 Å from one of the surface's. The gas can also stay whole, as the adsorbed complex, and the barrier from that is unknown. The step's largest rise is from the path's end to the products apart. Once what leaves is taken away, I127 moves by 2.3 Å and bonds to Zr97. No path with both motions was calculated, and one may rise higher.", "values": [{"quantity": "barrier from the path's start to its end", "definition": "No saddle was found, in r²SCAN+rVV10. The other methods didn't test that.", "eV": {"r²SCAN+rVV10": 0.0}}, {"quantity": "largest rise", "definition": "Each method's own largest rise from one state to a later one, between the reactants and the products, among the states that it calculated. In r²SCAN+rVV10 it's from the path's end to the products apart.", "eV": {"r²SCAN+rVV10": 0.89, "HSE06-D3(BJ)": 0.83, "rev-vdW-DF2": 0.78, "RPBE": 0.45, "ωB97M-V": 0.83}, "agreement": "The slab's 4 methods with dispersion span 0.11 eV, or 12% of r²SCAN+rVV10's value.", "zero_point_term_to_add_eV": {"r²SCAN+rVV10": -0.1}}, {"quantity": "adsorption energy", "definition": "The energy of the adsorbed complex less that of the reactants apart. It's negative where the gas binds, before it reacts. Only places near the reacting sites were searched.", "eV": {"r²SCAN+rVV10": -0.48, "HSE06-D3(BJ)": -0.61, "rev-vdW-DF2": -0.41, "RPBE": 0.09, "ωB97M-V": -0.51}, "agreement": "The slab's 4 methods with dispersion agree on the sign, and span 0.20 eV, or 42% of r²SCAN+rVV10's value. RPBE, without dispersion, has the opposite sign to r²SCAN+rVV10.", "zero_point_term_to_add_eV": {"r²SCAN+rVV10": 0.04}}, {"quantity": "reaction energy", "definition": "The energy of the products apart less that of the reactants apart. It's negative where the step releases energy. The surface after was relaxed from this path's end, and may not be in its lowest form.", "eV": {"r²SCAN+rVV10": -0.75, "HSE06-D3(BJ)": -1.08, "rev-vdW-DF2": -0.65, "RPBE": -0.59, "ωB97M-V": -0.8}, "agreement": "The slab's 4 methods with dispersion agree on the sign, and span 0.43 eV, or 57% of r²SCAN+rVV10's value. RPBE, without dispersion, has the same sign as r²SCAN+rVV10.", "zero_point_term_to_add_eV": {"r²SCAN+rVV10": 0.06}}, {"quantity": "reaction energy before anything leaves", "definition": "The energy of the path's end less that of the reactants apart.", "eV": {"r²SCAN+rVV10": -1.64, "HSE06-D3(BJ)": -1.91, "rev-vdW-DF2": -1.43, "RPBE": -1.04, "ωB97M-V": -1.63}, "agreement": "The slab's 4 methods with dispersion agree on the sign, and span 0.48 eV, or 29% of r²SCAN+rVV10's value. RPBE, without dispersion, has the same sign as r²SCAN+rVV10.", "zero_point_term_to_add_eV": {"r²SCAN+rVV10": 0.16}}, {"quantity": "desorption energy of what leaves", "definition": "The energy of the products apart less that of the path's end. It includes the surface's relaxation afterwards, and no barrier to it was searched for.", "eV": {"r²SCAN+rVV10": 0.89, "HSE06-D3(BJ)": 0.83, "rev-vdW-DF2": 0.78, "RPBE": 0.45, "ωB97M-V": 0.83}, "agreement": "The slab's 4 methods with dispersion agree on the sign, and span 0.11 eV, or 12% of r²SCAN+rVV10's value. RPBE, without dispersion, has the same sign as r²SCAN+rVV10.", "zero_point_term_to_add_eV": {"r²SCAN+rVV10": -0.1}}], "states": {"about": "All of these are r²SCAN+rVV10's, unless a key names another method. An atom's number is its place in the cell, and a bonded neighbour is any atom within about 1.3 times the sum of the covalent radii, which at a saddle can be a mere contact. Energies count from the surface before the step, with any arriving gas far away. Stiff vibrations are the harmonic ones above 1300 cm⁻¹, of the atoms around the reacting bonds alone. A slab's gap and edges are those of the whole thin slab at its k-points, surface states and underside included, so they aren't the material's own. Where a molecule has no bound empty level, its LUMO is a state of its box. The dipole is the whole cell's, and is positive where its positive end is on top.", "in_order": [{"state": "the surface before the step", "is": "a minimum", "lengths_Å": {"O119–Zr97": 2.19, "O119–Zr103": 2.36}, "stiff_vibrations_per_cm": [3776], "bonded_neighbours_Å": {"Zr97": "O110 2.08, O95 2.15, O89 2.16, O119 2.19, O107 2.20, O86 2.21, O77 2.27", "Zr103": "O82 2.07, O86 2.14, O107 2.17, O114 2.19, O117 2.22, O111 2.27, O119 2.36", "O119": "H125 0.96, Zr97 2.19, Zr103 2.36"}, "bader_charges_e": {"Zr97": 2.67, "Zr103": 2.7, "O119": -1.26}, "gap_eV": {"r²SCAN+rVV10": 4.43, "HSE06-D3(BJ)": 5.56}, "band_edges_from_the_vacuum_eV": {"r²SCAN+rVV10": {"highest_filled": -6.52, "lowest_empty": -2.09}, "HSE06-D3(BJ)": {"highest_filled": -7.22, "lowest_empty": -1.67}}, "dipole_e_Å": 0.0}, {"state": "the arriving gas", "is": "a molecule of HI", "lengths_Å": {"I127–H128": 1.61}, "stiff_vibrations_per_cm": [2322], "bonded_neighbours_Å": {"I127": "H128 1.61", "H128": "I127 1.61"}, "bader_charges_e": {"I127": 0.06, "H128": -0.06}, "homo_lumo_gap_eV": {"r²SCAN+rVV10": 5.62, "HSE06-D3(BJ)": 6.19}}, {"state": "the adsorbed complex", "is": "a minimum off the path, the lowest that was found with the gas whole, which may lie at another site", "energy_eV": -0.48, "lengths_Å": {"I127–H128": 1.63, "I127–Zr100": 3.54, "I127–Zr97": 4.03}, "stiff_vibrations_per_cm": [2251, 3774], "bonded_neighbours_Å": {"Zr97": "O110 2.09, O95 2.15, O89 2.16, O107 2.19, O86 2.21, O119 2.22, O77 2.24", "Zr100": "O79 1.99, O107 2.05, O94 2.09, O113 2.11, O109 2.22, O89 2.32, I127 3.54", "I127": "H128 1.63, Zr100 3.54", "H128": "I127 1.63"}, "bader_charges_e": {"Zr97": 2.67, "Zr100": 2.64, "I127": 0.1, "H128": -0.08, "sum over the atoms from the gas": 0.02}, "gap_eV": {"r²SCAN+rVV10": 4.43, "HSE06-D3(BJ)": 5.54}, "dipole_e_Å": 0.09, "other_bonds_since_the_reactants": "Zr100–I127 formed"}, {"state": "the path's start", "is": "no minimum, but the point from which DFT's free relaxation began, as the potential's search placed it", "energy_eV": -0.22, "lengths_Å": {"Zr103–I127": 4.93, "O119–H128": 2.45, "I127–H128": 1.62, "O119–Zr97": 2.21, "O119–Zr103": 2.4}}, {"state": "the path's end", "is": "a minimum", "energy_eV": -1.64, "lengths_Å": {"Zr103–I127": 3.06, "O119–H128": 1.0, "I127–H128": 2.38, "O119–Zr97": 2.3, "O119–Zr103": 3.99}, "stiff_vibrations_per_cm": [1592, 3156, 3809], "bonded_neighbours_Å": {"Zr97": "O110 2.09, O89 2.10, O95 2.14, O107 2.15, O86 2.17, O77 2.22, O119 2.30", "Zr103": "O82 2.06, O111 2.14, O114 2.18, O117 2.19, O86 2.22, O107 2.25, I127 3.06", "O119": "H125 0.96, H128 1.00, Zr97 2.30", "I127": "Zr103 3.06", "H128": "O119 1.00"}, "bader_charges_e": {"Zr97": 2.68, "Zr103": 2.65, "O119": -1.23, "I127": -0.68, "H128": 0.6}, "gap_eV": {"r²SCAN+rVV10": 3.43, "HSE06-D3(BJ)": 4.24}, "dipole_e_Å": -0.39}, {"state": "the surface after the step", "is": "a minimum", "lengths_Å": {"Zr103–I127": 3.61}, "bonded_neighbours_Å": {"Zr97": "O110 2.06, O89 2.12, O95 2.15, O86 2.18, O107 2.20, O77 2.23, I127 3.03", "Zr103": "O82 2.00, O86 2.16, O114 2.16, O107 2.19, O117 2.20, O111 2.20", "I127": "Zr97 3.03"}, "bader_charges_e": {"Zr97": 2.61, "Zr103": 2.67, "I127": -0.69}, "gap_eV": {"r²SCAN+rVV10": 3.62, "HSE06-D3(BJ)": 4.44}, "band_edges_from_the_vacuum_eV": {"r²SCAN+rVV10": {"highest_filled": -6.26, "lowest_empty": -2.64}, "HSE06-D3(BJ)": {"highest_filled": -6.67, "lowest_empty": -2.24}}, "dipole_e_Å": -0.38, "other_bonds_since_the_reactants": "Zr97–I127 formed"}, {"state": "the leaving gas", "is": "a molecule of H₂O", "lengths_Å": {"O119–H128": 0.96}, "stiff_vibrations_per_cm": [1642, 3809, 3912], "bonded_neighbours_Å": {"O119": "H125 0.96, H128 0.96", "H128": "O119 0.96"}, "bader_charges_e": {"O119": -1.13, "H128": 0.57}, "homo_lumo_gap_eV": {"r²SCAN+rVV10": 7.22, "HSE06-D3(BJ)": 7.97}}]}, "structures": {"about": "Positions in Å of the reacting groups and the atoms that hold them, with the vacuum along +z. The minima and saddles are r²SCAN+rVV10's. The slab is periodic in its plane, so two bonded atoms may be printed a cell apart.", "the path's start": "O77 7.30 1.99 12.11; O82 11.74 2.84 13.20; O86 8.99 3.66 13.41; O89 8.10 0.05 13.69; O95 6.59 3.88 14.26; Zr97 7.77 2.08 14.34; Zr103 10.63 3.54 14.79; O107 9.83 1.52 14.82; O110 5.84 1.49 14.87; O111 12.16 5.20 14.87; O114 9.64 5.46 15.12; O117 12.36 2.55 15.77; O119 8.64 3.14 16.07; H125 8.17 3.90 16.43; I127 10.18 3.48 19.70; H128 9.39 2.94 18.39", "the path's end": "O77 7.29 1.99 12.10; O82 11.76 2.81 13.20; O86 8.94 3.62 13.49; O89 8.10 0.04 13.66; O95 6.61 3.83 14.47; Zr97 7.72 2.01 14.28; Zr103 10.74 3.60 14.80; O107 9.72 1.60 14.94; O110 5.75 1.43 14.67; O111 12.15 5.20 14.78; O114 9.63 5.45 15.08; O117 12.47 2.56 15.66; O119 7.64 1.82 16.57; H125 6.87 2.22 17.00; I127 10.19 3.60 17.82; H128 8.44 2.18 17.03"}, "notes_on_the_results": {"doubts": ["Every OH bridges two Zr, whereas half of those on the like face of HfO₂ are terminal, so the two differ in their sites as well as their cation."]}, "run_times": ["search for the step's paths with the learned potential PET-MAD and D3(BJ) (128 atoms): 2,972 s on 16 vCPUs (AMD EPYC).", "starts for a second search with the learned potential PET-MAD and D3(BJ) (128 atoms): 438 s on 8 vCPUs (AMD EPYC).", "searches for saddles and their ends with a learned potential, and not DFT (128 atoms): 68 s on one shared H100.", "single points on a second search's paths with the learned potential PET-MAD and D3(BJ) (128 atoms): 284 s on 4 vCPUs (AMD EPYC).", "r²SCAN+rVV10 relaxation, with the learned potential PET-MAD choosing the steps, 8 runs (125 to 128 atoms): 43 to 227 s each on 16 vCPUs (AMD EPYC, Intel Xeon).", "r²SCAN+rVV10 single point, with a search for lower electronic states, 10 runs (125 to 128 atoms): 80 to 214 s each on 16 vCPUs (AMD EPYC, Intel Xeon).", "r²SCAN+rVV10 relaxation of a molecule in the DFT code, with the learned potential PET-MAD choosing the steps, 2 runs (2 to 3 atoms): 12 to 16 s each on 8 vCPUs (AMD EPYC).", "r²SCAN+rVV10 single point of a molecule in the DFT code, with a search for lower electronic states, 2 runs (2 to 3 atoms): 14 to 15 s each on 8 vCPUs (AMD EPYC).", "r²SCAN+rVV10 search for saddles and their ends in the DFT code, with the learned potential PET-MAD choosing the steps (128 atoms): 160 s on 16 vCPUs (AMD EPYC).", "search for the lowest product with the learned potential PET-MAD and D3(BJ) (128 atoms): 510 s on 16 vCPUs (AMD EPYC).", "first guesses at the step's saddles with the learned potential PET-MAD and D3(BJ) (128 atoms): 288 s on 16 vCPUs (Intel Xeon).", "relaxations with a learned potential, and not DFT (125 atoms): 36 s on one shared H100.", "checks of the proposed structures with the learned potential PET-MAD and D3(BJ) (128 atoms): 28 s on 8 vCPUs (Intel Xeon).", "relaxations with the learned potential PET-MAD and D3(BJ) (125 atoms): 70 s on 8 vCPUs (Intel Xeon).", "rev-vdW-DF2 single point, with a search for lower electronic states, 2 runs (125 to 126 atoms): 44 to 89 s each on 16 vCPUs (AMD EPYC, Intel Xeon).", "RPBE single point, with a search for lower electronic states, 2 runs (125 to 126 atoms): 37 to 44 s each on 16 vCPUs (AMD EPYC, Intel Xeon).", "HSE06-D3(BJ) single point, with a search for lower electronic states, 2 runs (125 to 126 atoms): 15 s each on one H200.", "ωB97M-V single point, with a search for lower electronic states, 2 runs (125 to 126 atoms): 36 to 39 s each on one H200.", "rev-vdW-DF2 single point of a molecule in the DFT code, with a search for lower electronic states, 2 runs (2 to 3 atoms): 10 to 14 s each on 8 vCPUs (AMD EPYC).", "RPBE single point of a molecule in the DFT code, with a search for lower electronic states, 2 runs (2 to 3 atoms): 5 to 9 s each on 8 vCPUs (AMD EPYC).", "HSE06-D3(BJ) single point of a molecule in the DFT code, with a search for lower electronic states, 2 runs (2 to 3 atoms): 11 to 14 s each on 8 vCPUs (AMD EPYC).", "ωB97M-V single point of a molecule in the DFT code, with a search for lower electronic states, 2 runs (2 to 3 atoms): 30 to 48 s each on 8 vCPUs (AMD EPYC).", "rev-vdW-DF2 single points on 3 structures in the DFT code, with a search for lower electronic states (128 atoms): 192 s on 16 vCPUs (Intel Xeon).", "RPBE single points on 3 structures in the DFT code, with a search for lower electronic states (128 atoms): 115 s on 16 vCPUs (Intel Xeon).", "HSE06-D3(BJ) single points on 3 structures in the DFT code, with a search for lower electronic states (128 atoms): 82 s on one H200.", "ωB97M-V single points on 3 structures in the DFT code, with a search for lower electronic states (128 atoms): 110 s on one H200.", "r²SCAN+rVV10 force constants by finite differences in the DFT code, 4 runs (125 to 128 atoms): 179 to 364 s each on 16 vCPUs (AMD EPYC, Intel Xeon).", "r²SCAN+rVV10 force constants by finite differences in the DFT code, 2 runs (2 to 3 atoms): 31 to 37 s each on 8 vCPUs (AMD EPYC)."]}